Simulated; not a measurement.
{"formula": "CsSb(PO4)2", "space_group": "P-3", "property": "surface energy and band edges", "of": {"face": "(0 0 0 1)", "termination": "half a plane of Cs, with O at 1.42 Å beneath it as cut"}, "method": {"name": "r²SCAN on a slab, with HSE06 for the band edges that are marked so", "program": "dft", "known_error": "In our tests on ten faces, ionisation energies were on average 0.4 eV off in HSE06 and 0.8 in r²SCAN, and up to 1.1 and 1.7 too low (MgO), and seven faces' affinities 0.3 and 0.4 eV off on average, and up to 0.9 and 1.2; the surface energy is untested."}, "notes": ["The cut leaves half of one plane on each side, and a face that ends in a whole plane can have very different values.", "The cut breaks 14.7 Cs–O (3.14 Å) bonds per nm², for the two new faces together.", "The slab is bare and stoichiometric. A learned potential (PET-OMat) chose its cut and starting positions, from which r²SCAN relaxed it, with its middle held. A reconstruction may have been missed.", "The values leave out spin–orbit coupling.", "The remaining notes are on the crystal's structure and ground state.", "The gap in r²SCAN is typically 20 to 30% too narrow, by our tests."], "structure": {"cell": {"a": 4.851, "c": 9.269}, "sites": [["Cs", "1a", 0, 0, 0], ["Sb", "1b", 0, 0, 0.5], ["P", "2d", "1/3", "2/3", 0.3123], ["O", "2d", "1/3", "2/3", 0.1528], ["O", "6g", 0.0551, 0.3498, 0.3745]], "relaxed_in": "r²SCAN", "starting_structure": "a measured one from the Crystallography Open Database", "slab": {"atoms": 72, "thickness_A": 27.8, "surface_cell": {"a": 4.85, "b": 8.4, "gamma": 90.0}}}, "values": {"surface_energy_J_per_m2": 0.3, "ionisation_energy_eV": 5.78, "electron_affinity_eV": 1.68, "ionisation_energy_hse06_eV": 6.65, "electron_affinity_hse06_eV": 1.41, "gap_at_face_eV": 4.1, "tensile_surface_stress_averaged_over_directions_N_per_m": -0.1, "outer_atoms_move_out_from_slab_middle_A": {"Cs": -0.45}}, "ground_state": {"method": "r²SCAN", "program": "dft", "energy_above_hull_meV_per_atom": 0, "magnetic_order": "none"}, "run_times": {"this_property": ["The learned potential PET-OMat, first guess at the structure, which DFT may not use (12 atoms): 9 s on 4 vCPUs (Intel Xeon).", "The learned potential PET-OMat, screening and relaxations of candidate slabs, 3 runs (at most 128 atoms): from 3.7 min (1 face) to 14 min (14 faces) on 16 vCPUs (AMD EPYC), summing to 21 min.", "r²SCAN relaxation in a fixed cell, 6 runs (cell with vacuum): from 40 s (72 atoms, 8 k-points, 3 steps) to 2.2 min (120 atoms, 4 k-points, 8 steps) on 16 vCPUs (Intel Xeon), summing to 7.1 min.", "r²SCAN single point, 11 runs: from 13 s (24 atoms, 42 k-points) to 1.7 min (120 atoms, 6 k-points, cell with vacuum) on 16 vCPUs (Intel Xeon), summing to 6.9 min.", "r²SCAN single point (12 atoms, 90 k-points): 14 s on 4 vCPUs (Intel Xeon).", "r²SCAN single point with band energies, 3 runs (cell with vacuum): from 56 s (72 atoms, 15 k-points, bands at 29 k-points) to 2.5 min (120 atoms, 6 k-points, bands at 14 k-points) on 16 vCPUs (Intel Xeon), summing to 4.6 min.", "r²SCAN single point with band energies, 2 runs (12 atoms, bands at 1 k-point): 6 s (32 k-points) and 6 s (48 k-points) on 4 vCPUs (Intel Xeon).", "HSE06 single point with band energies (12 atoms, 32 k-points, bands at 1 k-point): 11 s on 16 vCPUs (AMD EPYC).", "HSE06 single point, 3 runs (cell with vacuum): from 72 s (36 atoms, 6 k-points) to 2.1 min (72 atoms, 4 k-points) on 16 vCPUs (Intel Xeon), summing to 5.0 min.", "Together these used 12 vCPU-hours.", "These runs were for 3 cuts of its faces together."]}}